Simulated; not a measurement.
{"formula": "BaRhZn2", "space_group": "R3m", "property": "plasma frequency and Fermi velocity", "method": {"name": "r²SCAN", "program": "The DFT code and BoltzTraP2 26.3.1", "known_error": "In our tests on 28 metals, its plasma frequencies missed the measured ones by 13% in the median and were mostly too high, most of all in the magnets Fe and FeSn, at 1.7 and 2.6 times the measured."}, "notes": ["BoltzTraP2 interpolated the bands from 638 irreducible k-points. The sums over the Fermi surface are at 300 K, without spin–orbit coupling. The plasma frequency is Drude's, unscreened. All electrons are taken to have one mean free path λ, which isn't calculated. Correlations that make electrons heavier are left out."], "values": {"plasma_frequency_eV": 3.6, "rms_fermi_velocity_1e5_m_per_s": 5.04, "resistivity_times_mean_free_path_1e-16_ohm_m2": 21.4, "lowest_plasma_frequency_eV": 2.19, "highest_plasma_frequency_eV": 4.13, "resistivity_times_mean_free_path_along_best_axis_1e-16_ohm_m2": 17.5, "resistivity_times_mean_free_path_along_worst_axis_1e-16_ohm_m2": 38.8}, "structure": {"cell": {"a": 4.389, "c": 16.976}, "sites": [["Ba", "3a", 0, 0, 0], ["Rh", "3a", 0, 0, 0.1865], ["Zn", "3a", 0, 0, 0.5139], ["Zn", "3a", 0, 0, 0.8136]], "relaxed_in": "r²SCAN", "starting_structure": "a calculated one from the Alexandria database"}, "ground_state": {"method": "r²SCAN", "program": "dft", "energy_above_hull_meV_per_atom": 15, "magnetic_order": "none"}, "notes_on_the_results": {"notes": ["The plasma frequency is 4.13 eV in the ab plane and 2.19 along c, with a root mean square of 3.60. On their own k-mesh, these sums have 0.46 states per eV and atom at the Fermi level.", "The resistivity times λ is 17.5 × 10⁻¹⁶ Ω m² in the ab plane and 38.8 along c, with a harmonic mean of 21.4."]}, "run_times": {"this_property": ["r²SCAN single point with band energies, 4 runs (4 atoms, 675 k-points): from 16 s (bands at 98 k-points) to 28 s (bands at 320 k-points) on 4 vCPUs (AMD EPYC), summing to 95 s.", "r²SCAN single point with band energies (4 atoms, 675 k-points, bands at 638 k-points): 11 s on 16 vCPUs (AMD EPYC).", "BoltzTraP2, band interpolation and Boltzmann transport, 3 runs (4 atoms, 3 bands): from 6 s (98 irreducible k-points) to 7 s (638 irreducible k-points) on 4 vCPUs (Intel Xeon), summing to 20 s.", "Together these used 11 vCPU-minutes."]}}